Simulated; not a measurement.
{"fragment": "P", "formula": "P", "face": "δ-Ni₂Si(100)", "about": "Part of a network of reactions for the thermal atomic layer deposition of Ni2Si on itself. The slab was cut from the crystal at rev-vdW-DF2's lattice (a = 5.016, b = 3.715, c = 7.040 Å), and is 6.9 Å thick, with its lowest 44% of atoms held and Ni outermost. In rev-vdW-DF2 it had the lowest surface energy, by only 1 to 3%, of 57 endings of 9 low-index faces that aren't polar, each in its smallest cell, at chemical potentials midway between those of the film's equilibria with its two neighbouring solids. In rev-vdW-DF2's tests of this slab with Cl, CO and an adatom, a finer k-mesh than the energies' moved an energy of adsorption by up to 0.007 eV (0.5%), a wider cell (where the site was the same) by 0.009 eV (0.7%), and more held layers by 0.07 eV (5.0%), where the percentages are of those energies' mean size. The film is taken to be this form of the crystal, though it may grow in another, or be amorphous.", "method": "Plane-wave PAW DFT. rev-vdW-DF2 made the structures and vibrations, from starts that learned potentials proposed, and r²SCAN+rVV10, optB88-vdW and RPBE are single points on those structures. optB88-vdW is close kin to rev-vdW-DF2, so their agreement shows little, and RPBE has no dispersion, so it binds large fragments too weakly. A star marks what is adsorbed. Each fragment is alone in its cell on a clean face, where a film that grows is crowded and rough. Energies are electronic, with no zero-point energy unless they say so. The slab is Ni48Si24, with its lowest 32 atoms held, in a cell of 1.05 nm² by 20 Å, with a dipole correction. Its k-mesh is 2×2 shifted for structures and 3×3 for energies, which are extrapolated from a Gaussian smearing of 0.2 eV. Each energy had a search for lower electronic states. rev-vdW-DF2's also tested for a magnet, and the other methods have spin only where it found one. Free molecules and solids were relaxed in rev-vdW-DF2 too, in cells and meshes of their own, and each method has one cutoff for them and the slab. Atoms count as bonded within 1.22 times the sum of their covalent radii plus 0.1 Å, and hollows of different stacking aren't told apart. Wavenumbers are with the slab held still, so by the reduced mass the stretch of a bond to one of its atoms is too low, by up to about half where that atom is much the lighter.", "search": "The learned potential PET-MAD relaxed 32 starts, which were made by docking it at random sites. Another learned potential relaxed 48 more starts. DFT relaxed 3 of the proposed structures.", "known_errors": ["Against 9 binding energies of H, O and small molecules on Ru, Rh and Ir, derived from measurements, the mean absolute error was 0.33 eV (29% of the mean size) in rev-vdW-DF2, 0.49 (43%) in r²SCAN+rVV10, 0.33 (29%) in optB88-vdW and 0.29 (25%) in RPBE. In rev-vdW-DF2, all of them were too strong. RPBE's error is mostly that of NH₃ and two alkanes, which it binds too weakly or not at all. In rev-vdW-DF2, 7 differences between them of over 0.2 eV (0.61 on average) were 25% off, and 100% had the right sign. So rev-vdW-DF2 missed our pass mark (0.2 eV and 25%, with differences under 50% off and 85% right in sign). Trends between faces are barely tested. No measured case had a halogen, a precursor or a large ligand, or was on Mo or a compound.", "No measured case had B, Si, P, a bare cluster or a C–C scission, and the error in an energy of formation grows with each atom.", "A random 75 early fragments were searched again, about three times as hard and from another seed. In rev-vdW-DF2 that found a state over 0.1 eV lower (3% of a mean formation energy) in 6 of them, by at most 0.8 eV. The larger ones among them had had about 50 to 65 starts on PET-MAD, where later ones have 112."], "formation_energy_eV": {"reaction": "PH3(g) → P* + 1.5 H2(g)", "rev-vdW-DF2": -1.37, "r²SCAN+rVV10": -1.37, "optB88-vdW": -1.28, "RPBE": -1.14, "range": "0.23 eV, 18% of their mean size (0.09 eV without RPBE)", "signs": "agree"}, "in_rev-vdW-DF2": {"bonded": "P to 4 Ni and 1 Si", "bonds_to_the_slab_Å": {"P1–Ni(s)": [2.3, 2.3, 2.37, 2.37], "P1–Si(s)": [2.32]}, "bader_charge_e": -0.46, "work_function_eV": {"clean": 4.95, "with_it": 5.04}, "d_band_centre_of_the_bonded_atoms_when_clean_eV": -1.48, "largest_move_of_a_slab_atom_Å": 0.76, "wavenumbers_cm-1": "155 225 316", "poses_and_their_eV_above_it_on_the_structures_mesh": [["P to 4 Ni and 1 Si", 0.0], ["P to 3 Ni and 1 Si", 0.06], ["P to 3 Ni and 3 Si", 0.39]], "structure_Å": "P1 0.00 0.00 0.92; Si(s) -0.08 -0.08 -1.39; Ni(s) 1.97 -0.32 -0.35; Ni(s) -0.43 1.95 -0.35; Ni(s) -2.12 0.14 0.04; Ni(s) 0.25 -2.11 0.04"}, "notes_on_the_results": {"doubts": ["It moves an atom of the slab by 0.76 Å, so it doesn't simply lie on the face as that was cut."]}, "run_times": ["a search for a fragment's poses with the learned potential PET-MAD (73 atoms): 120 s on 16 vCPUs (Intel Xeon).", "relaxations with a learned potential, and not DFT (73 atoms): 4 s on one shared H100.", "rev-vdW-DF2 relaxation of a slab, 4 runs (72 to 73 atoms): 23 to 131 s each on 16 vCPUs (AMD EPYC, Intel Xeon).", "rev-vdW-DF2 single point on a slab, with a search for lower electronic states, 4 runs (72 to 73 atoms): 23 to 330 s each on 16 vCPUs (AMD EPYC).", "r²SCAN+rVV10 single point on a slab, with a search for lower electronic states, 2 runs (72 to 73 atoms): 98 to 119 s each on 16 vCPUs (AMD EPYC).", "optB88-vdW single point on a slab, with a search for lower electronic states, 2 runs (72 to 73 atoms): 31 to 65 s each on 16 vCPUs (AMD EPYC, Intel Xeon).", "RPBE single point on a slab, with a search for lower electronic states, 2 runs (72 to 73 atoms): 31 to 38 s each on 16 vCPUs (AMD EPYC, Intel Xeon).", "rev-vdW-DF2 force constants of an adsorbate by finite differences in the DFT code (73 atoms): 67 s on 16 vCPUs (AMD EPYC)."]}